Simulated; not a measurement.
{"formula": "CdZnTe2", "space_group": "Cm", "property": "point defect", "of": {"defect": "Te on Zn's site", "site": ["Zn", "2a", 0.7496, 0, 0.4172]}, "method": {"name": "HSE06 supercell at one k-point, with the atoms held where r²SCAN+rVV10 left them after a search in PBEsol, and corrected for its size", "program": "VASP 6.6.1, with our DFT code for the band gap and the permittivities, and pydefect 0.10.1 for the correction"}, "notes": ["Charges from +4 to −2 were calculated, in a supercell of 48 atoms whose images lie 10.6 Å apart. There, at one mean-value k-point, away from Γ, VASP relaxed 30 defect structures with PBEsol, and then, with r²SCAN+rVV10, the best at each charge that the defect held. A relaxation stops, often at its first step in the second functional, once it is predicted to gain under 4 meV more in the first or 8 meV in the second, and that gain is counted. One that runs out of steps may have up to 50 meV left. The size correction (after Kumagai and Oba) uses a static permittivity of 10.0 to 10.6 by axis. Of two sites it is on the one that is lowest at a charge of +4, by 0.10 eV in PBEsol. Its other charges were started only there, and on another site its levels may differ.", "Only the nearest neighbours are listed, so longer bonds may be left out.", "The remaining notes are on the crystal's structure and ground state.", "The gap in r²SCAN+rVV10 is typically 20 to 30% too narrow, by our tests.", "With spin–orbit coupling a gap in r²SCAN+rVV10 is usually too narrow, so it needn't be nearer the real one than the gap without."], "caution": "Some of these results are doubtful; see the notes after them.", "structure": {"cell": {"a": 16.469, "b": 4.433, "c": 7.714, "beta": 117.39}, "sites": [["Cd", "2a", 0, 0, 0], ["Cd", "2a", 0.2414, 0, 0.9093], ["Zn", "2a", 0.4921, 0, 0.4873], ["Zn", "2a", 0.7496, 0, 0.4172], ["Te", "2a", 0.0501, 0, 0.6985], ["Te", "2a", 0.3097, 0, 0.3185], ["Te", "2a", 0.5676, 0, 0.248], ["Te", "2a", 0.8088, 0, 0.7966]], "relaxed_in": "r²SCAN+rVV10", "starting_structure": "a calculated one from the Alexandria database"}, "values": {"host_band_gap_eV": 1.84, "stable_charges": [2, 1, 0, -1, -2], "transition_levels": [{"charges": "+2/+1", "above_valence_band_eV": 0.07, "below_conduction_band_eV": 1.77}, {"charges": "+1/0", "above_valence_band_eV": 0.44, "below_conduction_band_eV": 1.4}, {"charges": "0/-1", "above_valence_band_eV": 1.13, "below_conduction_band_eV": 0.71}, {"charges": "-1/-2", "above_valence_band_eV": 1.22, "below_conduction_band_eV": 0.62}]}, "ground_state": {"method": "r²SCAN+rVV10", "program": "our DFT code", "energy_above_hull_meV_per_atom": 19, "magnetic_order": "none"}, "notes_on_the_results": {"notes": ["VASP then ran HSE06 on five of the defect's structures and on the perfect cell, with the atoms held. Those are the states that were stable in r²SCAN or might become so, and the hybrid hasn't tested any other charge. The valence-band top is the perfect cell's highest level, moved by r²SCAN's step from its k-point to the true top, and the gap of 1.8 eV is HSE06's by our DFT code. These values leave out spin–orbit coupling, which narrows the ground state's gap by 0.25 eV.", "As the Fermi level rises through the gap, the defect's charge goes from +2 to +1, then 0, then −1, then −2. (+2/+1) lies 0.07 eV above the valence-band top and 1.77 eV below the conduction-band bottom. (+1/0) lies 0.44 eV above the valence-band top and 1.40 eV below the conduction-band bottom. (0/−1) lies 1.13 eV above the valence-band top and 0.71 eV below the conduction-band bottom. (−1/−2) lies 1.22 eV above the valence-band top and 0.62 eV below the conduction-band bottom.", "Counting from the valence-band top, the study from r²SCAN+rVV10's energies, in the same gap, has (+2/+1) at 0.04 eV; (+1/0) at 0.39 eV; (0/−1) at 0.95 eV; (−1/−2) at 1.18 eV.", "At a charge of +2, it has 4 Te at 2.82 to 3.06 Å, where Zn had 4 Te at 2.63 to 2.68 Å. At a charge of +1, with one unpaired electron and 82% of the atoms' spin on two Te, it has 4 Te at 2.82 to 3.33 Å, where Zn had 4 Te at 2.63 to 2.68 Å, and lies 0.6 Å off the site. At a charge of 0, it has 3 Te at 2.85 to 2.98 Å, where Zn had 4 Te at 2.63 to 2.68 Å (of which 1 Te is now 3.57 Å away), and lies 1.1 Å off the site. At a charge of −1, with one unpaired electron and 59% of the atoms' spin on one Te, it has 2 Te at 2.88 to 2.92 Å and 1 Cd at 3.20 Å, where Zn had 4 Te at 2.63 to 2.68 Å (of which 2 Te are now 3.56 to 3.77 Å away), and lies 1.7 Å off the site, and one Te atom has moved 0.9 Å away from the defect's site. At a charge of −2, it has 1 Cd at 2.84 Å, 2 Te at 2.92 to 2.97 Å and 1 Zn at 3.42 Å, where Zn had 4 Te at 2.63 to 2.68 Å (of which 2 Te are now 3.74 to 3.84 Å away), and lies 1.8 Å off the site, and one Te atom has moved 1.2 Å away from the defect's site.", "That near the valence-band top, and at so high a charge, (+2/+1) may not lie in the gap at all, given the error of the correction for the cell's size.", "The charge −1 is stable by only 0.05 eV, which is within this method's error, so it may not be stable at all.", "The remaining notes are on the crystal's structure and ground state.", "Another structure of this formula, one from the Materials Project in space group I-42d, lies 15 meV per atom below the crystal."], "on_the_method": {"known_error": "This sort of defect wasn't checked systematically, but donors' levels deeper than 0.1 eV were 0.3 eV from measured ones on average, and anion vacancies' 0.5 eV."}}, "run_times": {"this_property": ["Our DFT code, r²SCAN single point, 2 runs (8 atoms): 11 s (45 k-points) and 26 s (160 k-points) on 4 vCPUs (AMD EPYC).", "Our DFT code, r²SCAN single point with band energies, 2 runs (8 atoms, 45 k-points): 12 s (bands at 5 k-points) and 32 s (bands at 92 k-points) on 4 vCPUs (AMD EPYC).", "Our DFT code, HSE06 single point (8 atoms, 72 k-points): 2.5 min on 16 vCPUs (AMD EPYC).", "Our DFT code, r²SCAN single point with band energies (8 atoms, 80 k-points, bands at 4 k-points): 19 s on 4 vCPUs (AMD EPYC).", "Our DFT code, r²SCAN DFPT Γ-point phonons, permittivity and Born charges with their ground state (8 atoms, 96 k-points, 450-point k-mesh for the density and further k-points of its own for the field's response): 2.1 min on 16 vCPUs (AMD EPYC).", "pydefect, finite-size charge corrections, 32 runs: 2 to 3 s each on 4 vCPUs (AMD EPYC), summing to 82 s.", "Its runs, timed or not, include those on the perfect crystal, and the semilocal search for the defect's structures."]}}